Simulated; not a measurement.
{"series": "Knocking Cu, kicked with any ligands of its own, off bare Cu(111), along the normal, after a modification (4 in the cell, or 6.1 per nm²)", "what_changes": "the modifier, and with it the site", "about": "These values are gathered from the members' own records, and the series may have further members that aren't given here. A pair of members is compared in the methods that have both. The methods disagree on it if two put it in opposite orders, each by more than any stated margin, and it's otherwise too close to tell if one is within that margin. Signs are counted likewise. A percentage is null where the mean size is within the margin. Agreement between methods doesn't show that they're right.", "quantities": [{"quantity": "the least kick that takes it off, in eV", "methods_and_checks": ["Molecular dynamics in r²SCAN in VASP, on few k-points, with each threshold found to within 3%. Where surfaces are compared, each has one site, chosen for its few bonds to the host, and beside a foreign atom if any is. It needn't be the easiest site. A group's atoms all get the same velocity, and the threshold for a recoil of just one of them could be quite different. A sample was searched again in other functionals. Three thresholds in r²SCAN were checked against electron-beam damage. A threshold's largest part is the energy to free an atom, which was checked by 24 elements' cohesive energies, without zero-point or spin–orbit terms. In r²SCAN those are a mean of 0.36 eV (6%) off, and the differences between elements 0.51 eV (25%), of which 94% have the right sign. The three thresholds meet the marks that were set beforehand, but those differences miss theirs, of 20%, so a comparison between elemental solids is rough."], "members": [{"member": "added F: Cu from atom 48, with 10 bonds to Cu and F", "note": "It probably has to squeeze past another atom. Its own record lists doubts.", "r²SCAN": 5.59}, {"member": "added H: Cu from atom 48, with 11 bonds to Cu and H", "note": "CuH leaves. It probably has to squeeze past another atom. Its own record lists doubts.", "r²SCAN": 5.18}, {"member": "added O: Cu from atom 49, with 10 bonds to Cu and O", "note": "It probably has to squeeze past another atom.", "r²SCAN": 6.96}]}, {"quantity": "the frozen removal energy, in eV", "methods_and_checks": ["In VASP, on few k-points. The energy to take the kicked atoms far away with every atom frozen, theirs and the slab's, as single points on the r²SCAN structure. The slab and the free atoms are each neutral, and each the lowest that a few starting spins led to. The other methods start from r²SCAN's electronic states, and only rVV10 has long-range dispersion. Nothing relaxes, so it's more than a desorption energy. It can't be measured."], "members": [{"member": "added F: Cu from atom 48, with 10 bonds to Cu and F", "note": "Its own record lists doubts.", "r²SCAN": 4.51, "r²SCAN+rVV10": 4.79, "PBEsol": 4.75, "RPBE": 3.2}, {"member": "added H: Cu from atom 48, with 11 bonds to Cu and H", "note": "Its own record lists doubts.", "r²SCAN": 5.05, "r²SCAN+rVV10": 5.31, "PBEsol": 5.33, "RPBE": 3.85}, {"member": "added O: Cu from atom 49, with 10 bonds to Cu and O", "r²SCAN": 5.14, "r²SCAN+rVV10": 5.42, "PBEsol": 5.35, "RPBE": 3.75}], "agreement": {"margin": 0.1, "all methods": {"on_each_member's_sign": {"agree": 3, "disagree": 0}, "on_each_pair's_order": {"agree": 2, "disagree": 0, "too_close_to_tell": 1}}, "r²SCAN+rVV10 against r²SCAN": {"on_each_member's_sign": {"agree": 3, "disagree": 0}, "on_each_pair's_order": {"agree": 2, "disagree": 0, "too_close_to_tell": 1}, "mean_difference": 0.273, "mean_absolute_difference_as_percent_of_the_mean_size": 5.6, "mean_absolute_difference_in_changes_between_members_as_percent_of_their_mean_size": 3.2}, "PBEsol against r²SCAN": {"on_each_member's_sign": {"agree": 3, "disagree": 0}, "on_each_pair's_order": {"agree": 2, "disagree": 0, "too_close_to_tell": 1}, "mean_difference": 0.243, "mean_absolute_difference_as_percent_of_the_mean_size": 5.0, "mean_absolute_difference_in_changes_between_members_as_percent_of_their_mean_size": 11.1}, "RPBE against r²SCAN": {"on_each_member's_sign": {"agree": 3, "disagree": 0}, "on_each_pair's_order": {"agree": 2, "disagree": 0, "too_close_to_tell": 1}, "mean_difference": -1.3, "mean_absolute_difference_as_percent_of_the_mean_size": 26.5, "mean_absolute_difference_in_changes_between_members_as_percent_of_their_mean_size": 30.2}}}]}